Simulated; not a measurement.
{"formula": "K3Tl3NiF8", "space_group": "R-3m", "property": "effective masses", "method": {"name": "r²SCAN+U without spin–orbit coupling or phonons, as the bare bands' conductivity masses, averaged over each edge's carriers at 300 K", "program": "The DFT code and BoltzTraP2 26.3.1"}, "notes": ["A carrier's mass is the harmonic mean over directions.", "The distance to the next band is the least at one k-point, among the states within 0.1 eV of the edge.", "A density-of-states mass is that of one band with both spins which would hold as many carriers.", "Spin–orbit coupling on its heavy atoms can change the masses markedly.", "The moments are held in their order, which a real crystal may have lost at 300 K. Another order, even of nearly the same energy, can halve or double a heavy mass.", "These masses can depend strongly on the U, and with the same U two codes differed by a quarter in one of our tests. Real carriers in such a crystal may hop as small polarons, which are left out.", "Coordinates of k are in the reciprocal axes of the conventional cell.", "The remaining notes are on the crystal's structure and ground state.", "In our tests on five chlorides and bromides, the gap in r²SCAN with a U was up to 1.5 eV too narrow. We have tested no fluoride, whose gap may be several eV too narrow.", "With spin–orbit coupling a gap in r²SCAN+U is usually too narrow, so it needn't be nearer the real one than the gap without.", "r²SCAN+U can choose the wrong magnetic order, or give one to a crystal that really has none."], "caution": "Some of these results are doubtful; see the notes after them.", "structure": {"cell": {"a": 7.41, "c": 18.863}, "sites": [["K", "9d", 0.5, 0, 0.5], ["Tl", "9e", 0.5, 0, 0], ["Ni", "3b", 0, 0, 0.5], ["F", "6c", 0, 0, 0.2436], ["F", "18h", 0.1313, 0.8687, 0.5621]], "relaxed_in": "r²SCAN+U (U = 2.4 eV on Ni)", "starting_structure": "a calculated one from the Alexandria database"}, "values": {"electron_mass_mₑ": 1.2, "electron_masses_by_direction_mₑ": {"in the ab plane": 0.86, "along c": 5.5}, "electron_density_of_states_mass_mₑ": 2.2, "effective_density_of_conduction_states_at_300_K_per_cm3": 8e+19, "conduction_bottom_at": "zone-boundary point k = (0, 0.5, 1)", "distance_to_the_next_conduction_band_of_its_spin_eV": 0.68, "distance_to_the_conduction_bottom_of_the_other_spin_eV": 0.09, "hole_mass_mₑ": 5.1, "hole_masses_by_direction_mₑ": {"in the ab plane": 6.5, "along c": 3.6}, "hole_density_of_states_mass_mₑ": 5.7, "effective_density_of_valence_states_at_300_K_per_cm3": 3.4e+20, "valence_top_at": "zone-boundary point k = (0.5, 0, 0.5)", "distance_to_the_next_valence_band_of_its_spin_eV": 0.0, "distance_to_the_valence_top_of_the_other_spin_eV": 0.14}, "ground_state": {"method": "r²SCAN+U", "program": "dft", "energy_above_hull_meV_per_atom": 65, "magnetic_order": "ferromagnetic", "kind_of_order_is_decided_in_this_method": false}, "notes_on_the_results": {"notes": ["The remaining notes are on the crystal's structure and ground state.", "The magnetic order is undecided, since the lowest states are too close to rank with confidence. The spins lie 7.4 Å or more apart and hardly couple, so they would be paramagnetic at all but the lowest temperatures.", "The gap depends on the order: in r²SCAN+U and on the same k-points, another state, with opposed spins and no net moment, has a gap that is 0.13 eV wider."], "on_the_method": {"known_error": "We have no test on magnets or on bands as narrow as its holes', whose masses depend strongly on the functional and the U, and whose real carriers often hop as small polarons."}}, "run_times": {"this_property": ["r²SCAN+U single point with band energies, 5 runs (15 atoms, 128 k-points, spin-polarised): from 18 s (bands at 32 k-points) to 88 s (bands at 320 k-points) on 16 vCPUs (Intel Xeon), summing to 4.0 min.", "BoltzTraP2, band interpolation and Boltzmann transport (15 atoms, 11 bands, 450 irreducible k-points): 4 s on 4 vCPUs (AMD EPYC).", "Together these used 64 vCPU-minutes."]}}